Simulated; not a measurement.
{"formula": "C7H7LiO4", "space_group": "P2_1/c", "property": "point defect", "of": {"defect": "F on O's site", "site": ["O", "4e", 0.0737, 0.1379, 0.7946]}, "method": {"name": "r²SCAN+rVV10 supercell at one k-point, searched from several starting structures in PBEsol, relaxed in VASP, given its energies by single points in our DFT code, corrected for its size, and set against HSE06's band edges", "program": "VASP 6.6.1 for the supercells' structures, with our DFT code for their energies, our DFT code for the band edges and the permittivity, and pydefect 0.10.1 for the correction", "known_error": "Twenty donors' levels were 0.15 eV from measured ones on average, but the seven deeper than 0.1 eV were 0.4 off and the worst 1.4; formation energies were 0.5 eV off for Schottky and Frenkel pairs, nearly all in halides, and a like calculation of neutral oxygen vacancies was 0.8 eV off. All those tests but the oxygen vacancies' had VASP's energies for the supercells, and not our DFT code's. The cells weren't relaxed again in our DFT code, which would usually change the energies only slightly."}, "notes": ["Charges from +1 to −1 were calculated, in a supercell of 152 atoms whose images lie 9.3 Å apart. There, at one mean-value k-point, away from Γ, VASP relaxed 14 defect structures with PBEsol, and then, with r²SCAN+rVV10, the best at each charge that the defect held. A relaxation stops, often at its first step in the second functional, once it is predicted to gain under 4 meV more in the first or 8 meV in the second, and that gain is counted. One that runs out of steps may have up to 50 meV left. The size correction (after Kumagai and Oba) uses a static permittivity of 3.3 to 4.3 by axis. Of three sites it is on the one that is lowest at a charge of +1, by 1.11 and 1.11 eV in PBEsol. Its other charges were started only there, and on another site its levels may differ. Of the four sites that O has, only three were calculated.", "The remaining notes are on the crystal's structure and ground state.", "The gap in r²SCAN+rVV10 is typically 20 to 30% too narrow, by our tests."], "caution": "Some of these results are doubtful; see the notes after them.", "values": {"host_band_gap_eV": 4.26, "stable_charges": [1, -1], "transition_levels": [{"charges": "+1/-1", "above_valence_band_eV": 2.62, "below_conduction_band_eV": 1.65}], "formation_energy_with_fermi_level_at_valence_band_top_eV": {"+1": -0.31, "0": 3.1, "-1": 4.93}, "formation_energy_with_fermi_level_in_mid_gap_eV": 1.82, "growth_for_these_energies": {"chemical_potentials_from_elements_at_0_K_eV": {"F": -4.09, "O": -2.56}, "in_equilibrium_with": ["the phases into which the crystal would decompose, in its place", "elemental C", "solid CH₄ from the Materials Project", "solid H₂O from the Materials Project", "solid Li₂CO₃ from the Materials Project", "solid LiF from the Materials Project"]}}, "structure": {"cell": {"a": 12.871, "b": 4.673, "c": 12.708, "beta": 109.86}, "sites": [["Li", "4e", 0.0037, 0.0501, 0.3523], ["H", "4e", 0.0959, -0.0215, 0.8491], ["H", "4e", 0.142, 0.2192, 0.7897], ["H", "4e", 0.1816, 0.6048, 0.7142], ["H", "4e", 0.2864, 0.5833, 0.4201], ["H", "4e", 0.3888, 0.0628, 0.7808], ["H", "4e", 0.4401, 0.2303, 0.4696], ["H", "4e", 0.488, -0.034, 0.6497], ["C", "4e", 0.1549, 0.7183, 0.5386], ["C", "4e", 0.2509, 0.5212, 0.5711], ["C", "4e", 0.2837, 0.118, 0.1757], ["C", "4e", 0.309, 0.0347, 0.9982], ["C", "4e", 0.3673, 0.177, 0.7019], ["C", "4e", 0.3949, 0.2298, 0.0261], ["C", "4e", 0.4224, 0.1235, 0.6274], ["O", "4e", 0.0737, 0.1379, 0.7946], ["O", "4e", 0.1136, 0.7035, 0.938], ["O", "4e", 0.1165, 0.7061, 0.1145], ["O", "4e", 0.2353, 0.0538, 0.2519]], "relaxed_in": "r²SCAN+rVV10", "starting_structure": "a measured one from the Crystallography Open Database"}, "ground_state": {"method": "r²SCAN+rVV10", "program": "our DFT code", "energy_above_hull_meV_per_atom": 133, "magnetic_order": "none"}, "notes_on_the_results": {"notes": ["Aligned by the mean electrostatic potential, HSE06's valence-band top lies 0.41 eV below r²SCAN+rVV10's, and its conduction-band bottom 0.40 eV above r²SCAN+rVV10's, whose gap is 3.45 eV with the supercell's settings. Unless it is said below, a deep level stays put while those edges move, so its depth changes by that edge's shift.", "The formation energies and levels are from single points in our DFT code with r²SCAN+rVV10, at the same k-point, on the structures that VASP relaxed: the perfect cell's and the defect's at charges of +1, 0 and −1. The elements' energies are our DFT code's too, as the chemical potentials are. The structures, the spins and the orbitals that decide which states count are VASP's. So are r²SCAN's own gap and band edges above.", "The level (+1/−1) takes more than one electron at once (negative U), and there the charge 0 lies 0.79 eV higher.", "At a charge of +1, it has 2 H at 1.39 to 1.46 Å, where O had 2 H at 0.98 Å. At a charge of −1, it has 2 Li at 1.74 to 1.78 Å, where O had 2 H at 0.98 Å (of which 2 H are now 2.46 to 2.54 Å away), and lies 1.0 Å off the site, and 2 H atoms have moved 1.1 to 1.3 Å off their sites.", "By these energies the crystal can't form from H₂ and O₂ at 1000 K and 1 bar (−0.71 eV for H and −1.10 eV for O), so, of the growths that its competing phases allow, the one that needs the least of those gases is taken, whether or not it is the best. These energies put the crystal 133 meV per atom above its competing phases of other formulas, so it is taken as level with them, which narrows the chemical potentials' range or fixes them.", "With the Fermi level less than 0.31 eV above the valence-band top its energy is below zero, so it would form until it had pushed the Fermi level back. No growth is in equilibrium with so unstable a crystal. Its own atoms' chemical potentials are on average 0.13 eV higher than those that are used, and one element's may be many times that, which would shift the formation energies, but not the levels. The supercell's shape and volume were held, and the strain around this F reaches its images, so the formation energies may be too high or too low.", "Only the nearest neighbours are listed, so longer bonds may be left out. HSE06 often makes so wide a gap too narrow, by a few tenths of an eV or, in the widest, by over 2 eV, so levels may lie further from one edge or both than is given, and one just inside the true gap may be missed. The edges' error also passes into the formation energies of charged states, and of those with a shallow or localised carrier."]}, "run_times": {"this_property": ["Our DFT code, r²SCAN single point, 2 runs (76 atoms): 10 s (16 k-points) and 19 s (60 k-points) on 16 vCPUs (AMD EPYC).", "Our DFT code, r²SCAN single point with band energies, 3 runs (76 atoms): from 11 s (16 k-points, bands at 5 k-points) to 23 s (16 k-points, bands at 55 k-points) on 16 vCPUs (AMD EPYC), summing to 52 s.", "Our DFT code, HSE06 single point (76 atoms, 12 k-points): 2.0 min on 32 vCPUs (AMD EPYC).", "Our DFT code, r²SCAN DFPT Γ-point phonons, permittivity and Born charges with their ground state (76 atoms, 16 k-points, further k-points of its own for the field's response): 4.2 min on 16 vCPUs (AMD EPYC).", "pydefect, finite-size charge corrections, 13 runs: 3 s each on 4 vCPUs, summing to 39 s.", "Our DFT code, r²SCAN+rVV10 single point, 4 runs (152 atoms, 1 k-point): from 99 s (charged cell) to 6.3 min (spin-polarised) on 4 vCPUs (Intel Xeon), summing to 12 min.", "Our DFT code, r²SCAN+rVV10 single point with band energies (76 atoms, 36 k-points, bands at 4 k-points): 1.7 min on 4 vCPUs (Intel Xeon).", "Its runs, timed or not, include those on the perfect crystal, and any on an element, but not those behind its hull of competing phases."]}}